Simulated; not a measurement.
{"formula": "Au6ZnAl", "space_group": "I4/mmm", "property": "relaxed structure and formation energy", "method": {"name": "r²SCAN", "program": "dft", "known_error": "On alloys and other crystals with few anions or none in our tests, it missed measured formation enthalpies by 0.05 eV per atom and volumes by 1.5% on average. Its competing phases and elements may have used any of our builds. Put on one zero, their energies agreed within 0.13 meV per atom in nine of ten, but about one magnetic run in fifty ended in another state."}, "notes": ["A learned potential took the relaxation's first steps, and DFT finished it. No distortion of lower symmetry was looked for, except any that an order of spins or orbitals brings, so the crystal may be unstable against one.", "The values with spin–orbit coupling rest on a further run, with no atom moved. All the others leave it out.", "The hull is built from a list of measured and predicted phases of these elements, in the same method. Most of those were relaxed by a learned potential and then loosely by DFT, which in a few left the potential's cell as it was.", "In our tests the cohesive energies of 22 transition metals missed by 0.4 eV per atom on average, and a compound carries its elements' errors in proportion.", "The states at the Fermi level are averaged over about 0.1 eV.", "A label such as Au1 counts that element's sites, in the structure's order.", "The formation energy is relative to fcc Au, hcp Zn and fcc Al.", "Our list of phases has no other structure of this formula, so none was compared."], "values": {"formation_energy_eV_per_atom": -0.173, "energy_above_hull_meV_per_atom": 29, "cohesive_energy_eV_per_atom": 3.37, "band_gap_eV": 0.0, "states_at_fermi_level_per_eV_per_atom": 0.24, "unenhanced_sommerfeld_coefficient_mJ_per_K2_per_mol_of_atoms": 0.57, "density_g_per_cm3": 15.89, "volume_Å3_per_atom": 16.64, "magnetic_order": "none", "formation_energy_with_spin_orbit_eV_per_atom": -0.178, "band_gap_with_spin_orbit_eV": 0.0, "states_at_fermi_level_with_spin_orbit_per_eV_per_atom": 0.25, "dimensions_of_bonding": 3, "is_polar": false, "nearest_neighbours_Å": {"Au–Al": 2.68, "Au–Zn": 2.68, "Au–Au": 2.93}, "neighbours": {"Au1": "12 Au (4 at 2.93, 4 at 2.94 and 4 at 3.04 Å) [cuboctahedron]", "Au2": "2 Zn at 2.68 Å, 2 Al at 2.68 Å and 8 Au (2 at 2.93, 2 at 2.94 and 4 at 3.04 Å)", "Zn": "8 Au at 2.68 Å and 4 Al at 3.04 Å [distorted cuboctahedron]", "Al": "8 Au at 2.68 Å and 4 Zn at 3.04 Å [distorted cuboctahedron]"}, "lowest_mixture_of_other_formulas": [{"formula": "Au3Zn", "space_group": "Cmce", "share_of_atoms": 0.5, "formation_energy_eV_per_atom": -0.149, "structure_is_from": "the Materials Project"}, {"formula": "Au8Al3", "space_group": "R-3c", "share_of_atoms": 0.344, "formation_energy_eV_per_atom": -0.274, "structure_is_from": "the Materials Project"}, {"formula": "Au4Al", "space_group": "P2_13", "share_of_atoms": 0.156, "formation_energy_eV_per_atom": -0.212, "structure_is_from": "the Materials Project"}], "energy_above_that_mixture_meV_per_atom": 29}, "structure": {"cell": {"a": 4.292, "c": 14.451}, "sites": [["Au", "4e", 0, 0, 0.2499], ["Au", "8g", 0, 0.5, 0.1114], ["Zn", "2a", 0, 0, 0], ["Al", "2b", 0, 0, 0.5]], "relaxed_in": "r²SCAN", "before_relaxation": {"source": "a calculated one from the Alexandria database", "space_group": "I4/mmm", "cell": {"a": 4.483, "c": 13.662}, "sites": [["Au", "4e", 0, 0, 0.2506], ["Au", "8g", 0, 0.5, 0.1115], ["Zn", "2a", 0, 0, 0], ["Al", "2b", 0, 0, 0.5]]}}, "notes_on_the_results": {"notes": ["Without a learned potential's first steps, DFT ends in a similar structure, which isn't clearly lower.", "No lower state came from starting with parallel spins."]}, "run_times": {"relaxation_and_ground_state": ["The learned potential PET-MAD, first guess at the structure, which DFT may not use (8 atoms): 17 s on 4 vCPUs (AMD EPYC).", "r²SCAN single point, 10 runs (8 atoms): from 6 s (243 k-points, light settings) to 16 s (243 k-points, spin-polarised, light settings) on 4 vCPUs (Intel Xeon), summing to 1.8 min.", "r²SCAN relaxation, 3 runs (8 atoms): from 13 s (100 k-points, 4 steps) to 23 s (288 k-points, 6 steps) on 4 vCPUs (Intel Xeon), summing to 53 s.", "r²SCAN relaxation (8 atoms, 800 k-points, 9 steps): 21 s on 16 vCPUs (Intel Xeon).", "r²SCAN single point with band energies (8 atoms, 400 k-points, bands at 172 k-points): 20 s on 4 vCPUs (Intel Xeon).", "r²SCAN single point with density of states (8 atoms, 147 k-points, 1,176-point k-mesh for the density of states): 14 s on 4 vCPUs (Intel Xeon).", "r²SCAN+SOC single point with density of states (8 atoms, 147 k-points, 1,176-point k-mesh for the density of states): 31 s on 16 vCPUs (Intel Xeon).", "Together these used 28 vCPU-minutes."]}}